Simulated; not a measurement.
{"formula": "Ba4NBr3", "space_group": "Pmn2_1", "property": "electric field gradients and quadrupole couplings", "method": {"name": "r²SCAN+rVV10", "program": "dft", "known_error": "In our tests on 74 crystals, none a known magnet or with a U, 83 quadrupole couplings lay typically 10% from the measured ones, but small ones can be far off, and in four salts with nearly degenerate d orbitals Fe's Mössbauer splittings were mostly 1.6 to 3 times too large."}, "notes": ["The gradients are for atoms at rest. Vzz is the tensor's principal value of largest size. A coupling is the size of eQVzz/h, for the isotope's tabulated quadrupole moment Q (Stone, IAEA, INDC(NDS)-0833, 2021). A site's number counts its element's sites in the structure's order.", "The gradients are those of the magnetic state, whose order, uneven filling of the orbitals or slight distortion can give a site a gradient or an asymmetry that the structure's symmetry forbids. Where it makes a site's atoms differ, the largest is given. An NQR line leaves out the hyperfine field of that order, which would split it.", "The remaining notes are on the crystal's structure and ground state.", "Without a U, r²SCAN+rVV10 can turn an insulating oxide or halide with moments into a metal.", "r²SCAN+rVV10 can give a metal moments that are too large, or that the real one lacks, and can choose the wrong order."], "caution": "Some of these results are doubtful; see the notes after them.", "structure": {"cell": {"a": 11.037, "b": 8.688, "c": 6.531}, "sites": [["Ba", "2a", 0, 0.1388, 0], ["Ba", "2a", 0, 0.87, 0.4846], ["Ba", "4b", 0.2011, 0.7432, 0.0171], ["N", "2a", 0, 0.8593, 0.1057], ["Br", "2a", 0, 0.2531, 0.4911], ["Br", "4b", 0.2415, 0.6382, 0.5154]], "relaxed_in": "r²SCAN+rVV10", "starting_structure": "a calculated one from the Alexandria database"}, "values": {"sites": {"Ba1": {"Vzz_1e21_V_per_m2": -11.6, "asymmetry": 0.19, "isotope": "137Ba", "quadrupole_coupling_size_MHz": 66.4, "highest_NQR_line_MHz": 33.4}, "Ba2": {"Vzz_1e21_V_per_m2": -6.94, "asymmetry": 0.28, "isotope": "137Ba", "quadrupole_coupling_size_MHz": 39.6, "highest_NQR_line_MHz": 20.0}, "Ba3": {"Vzz_1e21_V_per_m2": -19.7, "asymmetry": 0.13, "isotope": "137Ba", "quadrupole_coupling_size_MHz": 112, "highest_NQR_line_MHz": 56.3}, "N": {"Vzz_1e21_V_per_m2": -1.4, "asymmetry": 0.56, "isotope": "14N", "quadrupole_coupling_size_MHz": 0.692, "highest_NQR_line_MHz": 0.616}, "Br1": {"Vzz_1e21_V_per_m2": 3.32, "asymmetry": 0.3, "Vzz_axis": "towards a neighbouring Ba", "isotope": "79Br", "quadrupole_coupling_size_MHz": 24.8, "highest_NQR_line_MHz": 12.6}, "Br2": {"Vzz_1e21_V_per_m2": -2.66, "asymmetry": 0.93, "Vzz_axis": "at 81° to its shortest bond (to Ba)", "isotope": "79Br", "quadrupole_coupling_size_MHz": 19.9, "highest_NQR_line_MHz": 11.3}}}, "ground_state": {"method": "r²SCAN+rVV10", "program": "dft", "energy_above_hull_meV_per_atom": 47, "magnetic_order": "ferromagnetic", "kind_of_order_is_decided_in_this_method": false}, "notes_on_the_results": {"notes": ["By Löwdin's projections, Br1's p orbital along the axis of Vzz holds 1.79 electrons, and the two across it 1.81 each on average; Br2's p orbital along the axis of Vzz holds 1.82 electrons, and the two across it 1.80 each on average. These counts move charge from anions to cations, so they compare only between sites with like neighbours, and to about 0.03 electron. In our tests an imbalance of under 0.2 electron followed the gradient poorly.", "At Ba1, Ba2, Ba3 and N, a coarser mesh of k-points may change the gradient by up to a quarter, or by 0.04 × 10²¹ V/m² where it is small.", "Where the asymmetry is near 1, Vzz's sign and axis say little.", "The remaining notes are on the crystal's structure and ground state.", "The magnetic order is undecided, since a rougher run with opposed spins, which are slight within the atomic spheres, ended near or below parallel spins and wasn't followed up."]}, "run_times": {"this_property": ["r²SCAN+rVV10 single point with electric field gradients, 2 runs (16 atoms, spin-polarised): 2.4 min (160 k-points) and 3.4 min (320 k-points) on 16 vCPUs (Intel Xeon).", "r²SCAN+rVV10 single point (16 atoms, 160 k-points, spin-polarised): 2.9 min on 16 vCPUs (Intel Xeon).", "Together these used 2.3 vCPU-hours."]}}